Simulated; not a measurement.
{"title": "Further dissociation, on bare TiN(100): first InMe₃ dissociates at its bond to Me; and in this step the fragment gives Me to the face", "sort": "further dissociation", "process": "Steps of this sort occur in chemical vapour and atomic layer deposition. These molecules and this surface are one of many combinations that were calculated for comparison, and need not be a working process.", "equation": "InMe₂* → InMe* + Me*", "notation": "A star marks what is bound to the surface. Me is methyl.", "surface": "bare TiN(100), carrying the product of InMe₃ → InMe₂* + Me*. Its In atom is bonded to one N of the face's own", "molecules": ["InMe₃, trimethylindium (TMIn)"], "series": [{"series": "on several surfaces: first InMe₃ dissociates at its bond to Me; and in this step the fragment gives Me to the face", "what_changes": "the surface", "here": "bare TiN(100)"}, {"series": "on bare TiN(100): first MMe₃ dissociates at its bond to Me; and in this step the fragment gives Me to the face", "what_changes": "the central atom M", "here": "In"}, {"series": "on bare TiN(100): InMe₃ loses one Me after another, the first as it arrives from the gas", "what_changes": "the number of ligands already lost", "here": 1}], "method": {"slab": "The slab was cut from the bulk crystal, with 4 atomic layers. The lowest 2 are held at the bulk's places. The cell has r²SCAN+rVV10's own lattice constants. For this record DFT relaxed all but the 52 held atoms of the slab's 117 (InTi₅₂C₃H₉N₅₂), in a periodic cell of 10.77 by 10.77 Å at 90° (1.16 nm²) that is 22.5 Å high.", "dft": "Plane-wave PAW DFT in our DFT code, with a cutoff of 510 eV (around which the plane waves fade out), a 3×3 mesh of k-points centred on Γ, Gaussian smearing of 0.2 eV and a dipole correction. Structures were converged on r²SCAN+rVV10's own forces, to 0.03 eV/Å unless a doubt says otherwise, by our optimiser, in which a learned potential only chooses the next point. Each energy is then a single point with a search for lower electronic states, magnetic ones included. The values in rev-vdW-DF2 and RPBE are such single points on r²SCAN+rVV10's structures, and not those methods' own minima or saddles. RPBE has no dispersion term, so can put a state that dispersion binds, as it does a large adsorbed molecule, far too high.", "search": "Paths were searched with the potential PET-MAD (PET-MAD-S 1.6, learned from r²SCAN without spin), with D3(BJ) added. From 6 choices of reacting atoms it relaxed 224 poses with the bonds half made, tried to climb from 33 of them to saddles, and drove the bonds from 20 other starts, and found 37 paths, repeats included. A second learned potential made 161 further searches for saddles. The path that is given began as the second potential's proposal. 5 of the lowest paths were then tried in DFT. The record gives one that runs downhill from the gas if there is one, and otherwise the lowest, preferring those without side reactions. Each saddle has a negative curvature in DFT, and was followed down on both sides. A lower path, or another reaction altogether, may exist.", "zero_point_terms": "They are harmonic, from the vibrations of 16 atoms at and around the reacting bonds, with all the others held. Each is for r²SCAN+rVV10's own states, and needn't suit a method whose value is between others.", "warnings": "The optimiser's points go through the program's interface for dynamics, which can warn of a trajectory's energy whenever the search jumps to an unrelated structure. A real change of electronic state at a given structure shows against its single point, and is then listed as a doubt."}, "known_errors": ["This sort of step hasn't been checked against measurements. Where 17 of our saddles' energies from the gas were set against experiments, mostly for small molecules on silicon and metals, r²SCAN+rVV10 was off by 0.38 eV on average (70% of their mean size), and too low in 16. On the same structures the error was 0.30 eV (55%) in rev-vdW-DF2, 0.28 eV (51%) in RPBE.", "In 97 random steps of this kind, searched with one potential, a second search with twice the tries found a path more than 0.1 eV lower, or one with no barrier, in 16, where barriers averaged 0.9 eV. Three slower ones hadn't ended, and neither search can find a mechanism that wasn't among its routes.", "On our structures, mostly of non-metals, VASP's single points repeated 133 of r²SCAN+rVV10's barriers to 0.008 eV on average (1% of their mean size), and 159 reaction energies to 0.012 eV (1%). A finer k-mesh moved such values by under 0.01 eV on average (under 1%), and by 0.17 eV at most.", "Reactions weren't tested so.", "Energies are electronic ones, extrapolated to no smearing, with no zero-point, thermal or entropy terms and no spin–orbit coupling. They hold for this slab and coverage, and the slab's size wasn't varied for this case."], "doubts": ["Some of these results are doubtful; see the notes after them."], "reacting_bonds": {"site_and_mechanism": "towards a Ti atom bonded to five N (as the search began, since a pair that it drew together doesn't meet on the path)", "bonds_to_break": ["In105–C106"], "pairs_that_the_search_drew_together": ["C106–Ti88"]}, "outcome": "One saddle was found on the path.", "values": [{"quantity": "barrier", "definition": "The energy of the saddle less that of the surface before the step.", "eV": {"r²SCAN+rVV10": 0.13, "rev-vdW-DF2": 0.09, "RPBE": 0.03}, "agreement": "The slab's 2 methods with dispersion span 0.04 eV, or 31% of r²SCAN+rVV10's value.", "zero_point_term_to_add_eV": {"r²SCAN+rVV10": -0.03}}, {"quantity": "reverse barrier", "definition": "The energy of the saddle less that of the path's end.", "eV": {"r²SCAN+rVV10": 0.04, "rev-vdW-DF2": 0.08, "RPBE": 0.14}, "agreement": "The slab's 2 methods with dispersion span 0.04 eV.", "zero_point_term_to_add_eV": {"r²SCAN+rVV10": -0.01}}, {"quantity": "reaction energy", "definition": "The energy of the path's end less that of the surface before the step. It's negative where the step releases energy. The product is the minimum in which this path ends, and may not be the lowest.", "eV": {"r²SCAN+rVV10": 0.08, "rev-vdW-DF2": 0.0, "RPBE": -0.11}, "agreement": "The slab's 2 methods with dispersion span 0.08 eV. RPBE, without dispersion, has the opposite sign to r²SCAN+rVV10.", "zero_point_term_to_add_eV": {"r²SCAN+rVV10": -0.02}}], "rate_constants": {"about": "log₁₀ of rates in s⁻¹ over one saddle at one site, by harmonic transition-state theory. Each takes its method's energies, and r²SCAN+rVV10's quantum vibrations of the atoms that the zero-point terms cover, with those under 50 cm⁻¹ raised to that. The spread is that of the methods with dispersion. It isn't the whole error, since tunnelling, other paths, anharmonic motion and the other atoms' entropy are left out. None is given where a barrier is too low for the theory, or from a molecule that the method binds by under 3kT. They haven't been checked against measurements, and aren't rates of growth or etching.", "tables": [{"of": "From the surface before the step over the saddle.", "rates": [{"celsius": 100, "log10_per_second": {"r²SCAN+rVV10": 11.0, "rev-vdW-DF2": 11.6, "RPBE": null}, "spread_in_decades": 0.6}, {"celsius": 200, "log10_per_second": {"r²SCAN+rVV10": 11.4, "rev-vdW-DF2": 11.8, "RPBE": null}, "spread_in_decades": 0.4}, {"celsius": 300, "log10_per_second": {"r²SCAN+rVV10": 11.6, "rev-vdW-DF2": 11.9, "RPBE": null}, "spread_in_decades": 0.3}, {"celsius": 400, "log10_per_second": {"r²SCAN+rVV10": 11.7, "rev-vdW-DF2": 12.0, "RPBE": null}, "spread_in_decades": 0.3}]}, {"of": "Backwards from the path's end over the saddle.", "rates": [{"celsius": 100, "log10_per_second": {"r²SCAN+rVV10": 11.7, "rev-vdW-DF2": 11.2, "RPBE": 10.4}, "spread_in_decades": 0.5}, {"celsius": 200, "log10_per_second": {"r²SCAN+rVV10": 11.8, "rev-vdW-DF2": 11.4, "RPBE": 10.8}, "spread_in_decades": 0.4}, {"celsius": 300, "log10_per_second": {"r²SCAN+rVV10": 11.9, "rev-vdW-DF2": 11.6, "RPBE": 11.0}, "spread_in_decades": 0.3}, {"celsius": 400, "log10_per_second": {"r²SCAN+rVV10": 12.0, "rev-vdW-DF2": 11.7, "RPBE": 11.2}, "spread_in_decades": 0.3}]}]}, "notes": ["The path was built on another form of the surface, to which the potential relaxed it. In DFT that lies 0.13 eV below the prepared one, whose place it takes as the reference.", "A separate search over sites and conformers found no product of this equation alone that lies more than 0.05 eV below this path's.", "rev-vdW-DF2's values are less sure, since the program warned of the surface before the step, the saddle and the path's end (density in vacuum).", "RPBE's values are less sure, since the program warned of the surface before the step, the saddle and the path's end (density in vacuum)."], "states": {"about": "All of these are r²SCAN+rVV10's, unless a key names another method. An atom's number is its place in the cell, and a bonded neighbour is any atom within about 1.3 times the sum of the covalent radii, which at a saddle can be a mere contact. Energies count from the surface before the step, with any arriving gas far away. An imaginary wavenumber is from DFT's curvature along a direction that the optimiser's model gave, so its size is a lower limit. A d band's centre is taken from 10 eV below the Fermi level to 5 eV above. The dipole is the whole cell's, and is positive where its positive end is on top.", "in_order": [{"state": "the surface before the step", "is": "a minimum", "energy_eV": 0.0, "lengths_Å": {"In105–C106": 2.34, "C106–Ti88": 4.83}, "bonded_neighbours_Å": {"Ti88": "N75 1.99, N100 2.10, N96 2.11, N97 2.12, N101 2.12", "In105": "C114 2.32, C106 2.34, N103 2.36", "C106": "H108 1.09, H109 1.10, H107 1.10, In105 2.34, Ti90 2.50"}, "bader_charges_e": {"Ti88": 1.85, "In105": 0.55, "C106": -0.49}, "work_function_eV": 3.65, "d_band_centres_from_the_fermi_level_eV": {"Ti88": 0.59}, "dipole_e_Å": -0.72}, {"state": "the path's start", "is": "a minimum", "energy_eV": 0.0, "lengths_Å": {"In105–C106": 2.34, "C106–Ti88": 4.85}}, {"state": "the saddle", "is": "a saddle", "energy_eV": 0.13, "lengths_Å": {"In105–C106": 2.9, "C106–Ti88": 4.84}, "imaginary_wavenumber_per_cm": 24, "bonded_neighbours_Å": {"Ti88": "N75 1.99, N100 2.11, N96 2.11, N97 2.11, N101 2.13", "In105": "C114 2.30, N103 2.46", "C106": "H109 1.09, H107 1.10, H108 1.10, Ti90 2.22"}, "bader_charges_e": {"Ti88": 1.85, "In105": 0.56, "C106": -0.46}, "work_function_eV": 3.6, "dipole_e_Å": -0.69}, {"state": "the path's end", "is": "a minimum", "energy_eV": 0.08, "lengths_Å": {"In105–C106": 3.55, "C106–Ti88": 4.8}, "bonded_neighbours_Å": {"Ti88": "N75 1.99, N96 2.11, N100 2.11, N97 2.11, N101 2.12", "In105": "C114 2.25, Ti82 2.81, Ti81 3.14", "C106": "H109 1.09, H107 1.10, H108 1.10, Ti90 2.16"}, "bader_charges_e": {"Ti88": 1.85, "In105": 0.54, "C106": -0.42}, "work_function_eV": 3.5, "dipole_e_Å": -0.63}]}, "structures": {"about": "Positions in Å of the reacting groups and the atoms that hold them, with the vacuum along +z. The slab is periodic in its plane, so two bonded atoms may be printed a cell apart. The minima and saddles are r²SCAN+rVV10's.", "the path's start": "N75 4.97 7.45 10.24; Ti81 8.27 1.63 12.35; Ti82 9.98 4.17 12.26; Ti88 4.97 7.45 12.24; Ti90 5.77 3.31 12.37; N96 2.90 7.04 12.38; N97 4.55 9.52 12.38; N100 5.37 5.40 12.37; N101 7.05 7.87 12.39; N103 7.86 3.71 12.31; In105 7.89 3.90 14.66; C106 5.61 3.43 14.86; H107 5.05 4.34 15.06; H108 5.84 2.97 15.84; H109 4.93 2.69 14.42; C114 8.53 1.69 14.93", "the saddle": "N75 4.97 7.45 10.24; Ti81 8.26 1.61 12.34; Ti82 9.99 4.17 12.26; Ti88 4.96 7.46 12.23; Ti90 5.79 3.33 12.49; N96 2.90 7.05 12.38; N97 4.55 9.52 12.38; N100 5.38 5.40 12.36; N101 7.04 7.87 12.39; N103 7.85 3.72 12.38; In105 8.48 3.62 14.76; C106 5.59 3.34 14.71; H107 4.58 3.75 14.82; H108 6.18 3.95 15.42; H109 5.57 2.32 15.10; C114 8.25 1.34 14.95", "the path's end": "N75 4.97 7.45 10.24; Ti81 8.25 1.61 12.29; Ti82 9.98 4.20 12.27; Ti88 4.96 7.46 12.23; Ti90 5.80 3.33 12.53; N96 2.90 7.05 12.39; N97 4.55 9.52 12.38; N100 5.38 5.40 12.36; N101 7.04 7.87 12.39; N103 7.86 3.73 12.39; In105 9.25 3.22 14.79; C106 5.70 3.41 14.69; H107 4.78 3.91 15.01; H108 6.53 3.97 15.13; H109 5.70 2.41 15.14; C114 8.32 1.20 15.12"}, "notes_on_the_results": {"doubts": ["The program warned of the electronic state or energy of the surface before the step (density in vacuum).", "The program warned of the electronic state or energy of the path's start (density in vacuum).", "The program warned of the electronic state or energy of the saddle (density in vacuum).", "The program warned of the electronic state or energy of the path's end (density in vacuum)."]}, "run_times": ["search for the lowest product with the learned potential PET-MAD and D3(BJ), 2 runs (117 atoms): 258 to 451 s each on 16 vCPUs (AMD EPYC, Intel Xeon).", "first guesses at the step's saddles with the learned potential PET-MAD and D3(BJ), 2 runs (117 atoms): 278 to 559 s each on 16 vCPUs (AMD EPYC, Intel Xeon).", "relaxations with a learned potential, and not DFT, 2 runs (117 atoms): 27 to 50 s each on one shared H100.", "checks of the proposed structures with the learned potential PET-MAD and D3(BJ), 3 runs (117 atoms): 16 to 256 s each on 8 vCPUs (AMD EPYC).", "r²SCAN+rVV10 relaxation in our DFT code, with the learned potential PET-MAD choosing the steps, 11 runs (104 to 117 atoms): 149 to 1,334 s each on 16 vCPUs (AMD EPYC, Intel Xeon).", "r²SCAN+rVV10 single point in our DFT code, with a search for lower electronic states, 14 runs (104 to 117 atoms): 537 to 2,707 s each on 16 vCPUs (AMD EPYC, AMD EPYC 9755, Intel Xeon, Intel Xeon 6975P-C).", "r²SCAN+rVV10 relaxation of a molecule in our DFT code, with the learned potential PET-MAD choosing the steps (13 atoms): 16 s on 8 vCPUs (AMD EPYC).", "r²SCAN+rVV10 single point of a molecule in our DFT code, with a search for lower electronic states (13 atoms): 22 s on 8 vCPUs (AMD EPYC).", "search for the step's paths with the learned potential PET-MAD and D3(BJ) (117 atoms): 1,434 s on 16 vCPUs (Intel Xeon).", "searches for saddles and their ends with a learned potential, and not DFT, 3 runs (117 atoms): 31 to 250 s each on one shared H100.", "turning groups about their bonds, with no energies: 3 s on 4 vCPUs (AMD EPYC).", "r²SCAN+rVV10 search for saddles and their ends in our DFT code, with the learned potential PET-MAD choosing the steps (117 atoms): 4,733 s on 16 vCPUs (AMD EPYC).", "rev-vdW-DF2 single point in our DFT code, with a search for lower electronic states (117 atoms): 692 s on 16 vCPUs (Intel Xeon).", "RPBE single point in our DFT code, with a search for lower electronic states (117 atoms): 607 s on 16 vCPUs (AMD EPYC 9755).", "rev-vdW-DF2 single points on 2 structures in our DFT code, with a search for lower electronic states (117 atoms): 1,290 s on 16 vCPUs (AMD EPYC 9755).", "RPBE single points on 2 structures in our DFT code, with a search for lower electronic states (117 atoms): 921 s on 16 vCPUs (Intel Xeon).", "r²SCAN+rVV10 force constants by finite differences in our DFT code, 3 runs (117 atoms): 2,762 to 5,154 s each on 16 vCPUs (AMD EPYC, AMD EPYC 9755, Intel Xeon 6975P-C)."]}